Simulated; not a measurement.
{"property": "XPS core-level shifts at a defect", "host": "rutile TiO₂", "formula": "TiO2", "space_group": "P4_2/mnm", "defect": "F on a site of O next to a vacancy of Ti", "symbol": "F_O–v_Ti(-3)", "charge": -3, "series": ["Core-level shifts of F in rutile TiO₂", "Core-level shifts of the host's atoms around a guest on a site of O next to a vacancy of Ti in rutile TiO₂"], "method": "Every value is calculated by DFT, and not measured, in the plane-wave PAW program VASP 6.6.1. The cell has 144 sites, on a lattice from r²SCAN in our DFT code, with one mean-value k-point, a cutoff of 410 eV and the PAW files F, O and Ti_sv. The start is the lowest state of this charge in an earlier search of many sites, shapes and spins, in r²SCAN and HSE06. Its relaxation is in the meta-GGA r²SCAN, as a closed shell. That state's bonds, charges and core levels are used to choose at most three atoms, within 5.5 Å of the defect. On that structure, r²SCAN, the screened hybrid HSE06 and the GGA PBEsol give each one's binding energy as the difference of two total energies (ΔSCF), without and with a whole core hole. Its electron leaves the cell, the valence electrons relax, and the atoms and the other core electrons are held. The hole has no spin, and there is no spin–orbit coupling. Such an energy holds a constant of the PAW file, so only its shift is given, from a reference in the same supercell. Our own code aligns each cell with the perfect one by its far atoms' core levels, and takes out the potential of a charged defect's images, as Kumagai and Oba's point charges (Phys. Rev. B 89, 195205) in the crystal's calculated static permittivity. Bader charges are from critic2, with the smooth valence density summed in the whole density's basins, so they can differ from all-electron ones. The warm-ups start from neutral atoms' density, which in a charged cell draws a harmless warning from VASP's mixer (BRMIX).", "definitions": "A positive shift is to a higher binding energy. It's that between two peaks of one sample, with one Fermi level, in the limit of few defects. A defect that moves the Fermi level also moves all the peaks together, which isn't counted. A charged defect's own potential is counted, with no screening by free carriers or by a nearby defect of the other sign. The initial-state part is from the Kohn–Sham core level in the ground state, and the screening part is the rest, which is negative where the electrons screen the hole better than at the reference. The final state is the one that an SCF with a closed shell reached, and there are no satellites, widths or intensities. Few atoms lie beside a dilute defect, so a shift doesn't show that its peak could be seen. A small v is a vacancy.", "lab_check": "This method missed its lab check, whose mark was a mean miss of 25%. On 36 shifts of a host's atom with one or two known bonds changed, r²SCAN's mean miss was 0.63 eV, or 56% of the measured shifts' mean size (59% in HSE06 and 52% in PBEsol). Of the 34 that were measured at 0.3 eV or more, it gave 33 the right sign and 1 almost no shift, but it gave the smaller shift of Si–H in silicon the wrong sign. All are lines of O, C, Si, Ge or As, so no metal's line was checked, and none was measured at a lone defect in a bulk crystal. They are of the same bond at a surface, at an interface or in a film, where its strain, screening and charge differ. Our shift was too large in 13 of the 14 where our defect was charged (mostly O–H), and too small in 15 of the 22 where it was neutral. On 6 shifts between two forms of a guest, mostly in heavily doped or implanted samples, r²SCAN's mean miss was 2.55 eV (89%), with every sign right. Most of that miss is from two shifts in SiO₂ between forms of opposite charge, which it made about 2.5 times too large.", "known_error": "In our tests in r²SCAN, a cell about twice as large moved 35 shifts at 16 charged defects by a mean 0.02 eV (1.5% of their mean size) and at most 0.08, and 12 shifts at 6 neutral ones by a mean 0.04 eV (6%) and at most 0.15, at a deep defect in silicon. A cutoff of 600 eV with harder PAW files for the light elements moved 20 shifts by a mean 0.01 eV (0.7%). Like atoms' core levels in the perfect cells differ by up to 0.04 eV, and mostly by under 0.01, so a shift of under 0.1 eV means little. Searching 61 defects again, with three times the random moves, found a lower state at 7 of their 183 stable charges (4%).", "lines": [{"line": "F 1s", "atom": "F1", "which": "the defect's own F", "neighbours_in_r²SCAN": "2 Ti at 1.95 to 2.02 Å", "Bader_charge_in_r²SCAN_e": -0.73, "against": "the line of F_O(+1) in the same crystal", "shift_eV": {"r²SCAN": -0.71, "HSE06": -0.75, "PBEsol": -0.62}, "agreement_between_methods": "The three methods agree on the sign. They span 0.13 eV, or 19% of their mean size.", "parts_in_r²SCAN_eV": {"initial_state": -0.62, "screening": -0.09}, "alignment_and_images_included_in_r²SCAN_eV": -0.11, "reference_sites_in_r²SCAN": [{"neighbours": "3 Ti at 2.11 to 2.12 Å and 1 O at 2.54 Å", "Bader_charge_e": -0.78}]}, {"line": "Ti 2p", "atom": "Ti2", "which": "the Ti whose bonds the defect changes most, or one of several such, which is on or near a site of its own, 1.9 Å from the nearest part of the defect", "neighbours_in_r²SCAN": "5 O at 1.78 to 2.10 Å and 1 F at 1.95 Å", "Bader_charge_in_r²SCAN_e": 2.33, "against": "the line of Ti in the perfect crystal", "shift_eV": {"r²SCAN": -0.11, "HSE06": -0.16, "PBEsol": -0.09}, "agreement_between_methods": "The three methods don't settle the sign, as at least one is within 0.1 eV of zero. They span 0.07 eV, or 58% of their mean size.", "parts_in_r²SCAN_eV": {"initial_state": -0.23, "screening": 0.12}, "alignment_and_images_included_in_r²SCAN_eV": -0.13, "reference_sites_in_r²SCAN": [{"neighbours": "6 O at 1.95 to 1.98 Å", "Bader_charge_e": 2.34}]}, {"line": "O 1s", "atom": "O4", "which": "the O whose bonds the defect changes most, or one of several such, which is on or near a site of its own, 2.0 Å from the nearest part of the defect", "neighbours_in_r²SCAN": "2 Ti at 1.81 to 1.82 Å", "Bader_charge_in_r²SCAN_e": -0.99, "against": "the line of O in the perfect crystal", "shift_eV": {"r²SCAN": -0.24, "HSE06": -0.28, "PBEsol": -0.18}, "agreement_between_methods": "The three methods agree on the sign. They span 0.10 eV, or 43% of their mean size.", "parts_in_r²SCAN_eV": {"initial_state": -0.12, "screening": -0.12}, "alignment_and_images_included_in_r²SCAN_eV": -0.13, "reference_sites_in_r²SCAN": [{"neighbours": "3 Ti at 1.95 to 1.98 Å", "Bader_charge_e": -1.17}]}], "structure_in_r²SCAN": {"shape": "One F lies on a 3-fold site of O, with 2 Ti at 1.95 to 2.02 Å. A 6-fold site of Ti is empty, 2.13 Å from the F.", "largest_force_eV_per_Å": 0.03, "triplet_above_the_closed_shell_at_this_structure_and_k_point_eV": 2.38, "nearest_and_most_shifted_atoms": {"columns": "atom, x, y and z (Å from the defect's middle), Bader charge (e), and initial-state shift (eV; F 1s, O 1s and Ti 2p) from its own site in the perfect crystal, or for one of the defect's own atoms from its reference", "rows": ["F1 0.485 0.484 -0.814 -0.73 -0.62", "Ti2 -0.563 -0.562 -2.076 +2.33 -0.23", "Ti3 1.906 1.907 -0.659 +2.33 -0.05", "O4 0.968 -1.927 0.813 -0.99 -0.12", "O5 -1.928 0.969 0.814 -0.99 -0.12", "O6 -1.457 -1.456 2.429 -1.02 -0.34", "O7 0.484 0.485 2.444 -1.02 -0.35", "O8 -1.451 -1.453 -0.818 -1.02 -0.24", "O9 2.730 0.926 -2.146 -1.18 +0.03", "O10 0.925 2.730 -2.146 -1.18 +0.04", "O11 -1.869 0.919 -2.142 -1.18 -0.02", "O12 0.919 -1.868 -2.144 -1.18 -0.03", "O13 2.704 0.908 0.790 -1.17 +0.08", "O14 0.908 2.704 0.789 -1.17 +0.08", "Ti15 -0.496 -0.496 3.617 +2.31 -0.58", "O16 0.419 0.418 -3.651 -1.18 -0.12", "Ti17 1.742 1.743 2.261 +2.30 -0.36", "Ti18 1.756 -2.740 -0.606 +2.30 -0.32", "Ti19 -2.742 1.757 -0.604 +2.30 -0.32", "Ti20 -2.721 -2.720 2.276 +2.30 -0.37", "Ti21 1.766 -2.733 2.235 +2.30 -0.31"]}, "references": {"F_O(+1)": "One F lies on a 3-fold site of O, with 3 Ti at 2.11 to 2.12 Å and 1 O at 2.54 Å."}, "primitive_cell_Å": ["0.0000 0.0000 2.9532", "4.5962 0.0000 0.0000", "0.0000 4.5962 0.0000"], "supercell_matrix": [[3, 0, 2], [-3, 2, 0], [-3, 0, 2]], "nearest_image_Å": 12.8}, "run_times": ["r²SCAN relaxation in VASP, with core levels and a triplet's single point, 2 runs (143 to 144 atoms): 824 to 1,486 s each on 16 vCPUs (AMD EPYC).", "r²SCAN relaxation of the perfect cell in VASP, with core levels and Bader charges (144 atoms): 364 s on 16 vCPUs (AMD EPYC).", "r²SCAN single point in VASP, and its Bader charges in critic2, 3 runs (143 to 144 atoms): 256 to 291 s each on 16 vCPUs (AMD EPYC).", "r²SCAN single points without a core hole and with each, in VASP, from a semilocal warm-up, 4 runs (143 to 144 atoms): 408 to 1,437 s each on 16 vCPUs (AMD EPYC, Intel Xeon).", "HSE06 single point without a core hole, in VASP, from a semilocal warm-up, 3 runs (143 to 144 atoms): 1,307 to 2,154 s each on 16 vCPUs (AMD EPYC, Intel Xeon).", "HSE06 single point with a core hole, in VASP, from a semilocal warm-up, 6 runs (143 to 144 atoms): 1,866 to 14,253 s each on 16 vCPUs (AMD EPYC, Intel Xeon).", "PBEsol single points without a core hole and with each, in VASP, from a semilocal warm-up, 4 runs (143 to 144 atoms): 265 to 583 s each on 16 vCPUs (AMD EPYC, Intel Xeon).", "PBEsol single point without a core hole, in VASP, from a semilocal warm-up (144 atoms): 177 s on 16 vCPUs (AMD EPYC)."]}